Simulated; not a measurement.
{"material": "C2/c Pd₅B₂(11-1) on P2₁/m ZrTe₃(001)", "family": "joints between two conductors", "design": {"substrate": "ZrTe3", "film": "Pd5B2", "fit": 1}, "method": "One abrupt interface between two stoichiometric slabs in vacuum, at 0 K, with the film strained to the substrate. Indices are on the axes of each space group's standard setting. Each crystal was relaxed beforehand in r²SCAN+rVV10 in VASP. The learned potential PET-MAD ranked its faces and endings, and with D3 chose the arrangement, and but for magnetic metals and some other magnets set the film's thinning and inner displacements and each slab's far face, which DFT holds as they are. r²SCAN+rVV10 in our DFT code (PAW, 480 eV, dipole correction) relaxed up to 6 Å on each side of the interface, and the same atoms of each slab alone, for up to three pairs of endings. The values are those of the pair with the highest work of separation less the cost of its two cuts, which is the potential's less what the bare slabs gain in DFT.", "check_against_measurements": {"summary": "The works were compared with published values for 30 pairs. The 6 pairs of solid elements, whose values rest on estimated surface energies, were 0.27 J/m² off (root mean square), but the 24 of a metal on a carbide, nitride or boride, mostly measured as liquid drops and then raised by 28% (the median by which the solid metals' calculated surface energies exceed their liquids' measured surface tensions), were 1.3 J/m² too high on average, and their differences hardly beat predicting none (1.15 against 1.26 J/m²). The work functions of 41 faces, nearly all of elements, were 0.31 eV off, and 0.11 eV too low on average. Works between other compounds, and the distance, are unchecked. About a fifth of the library was added after this comparison: most of its magnets, ordered alloys and semimetals, every crystal of over 24 atoms, and those with Pr, Nd or a noble gas.", "properties": {"work of separation": {"bar": "missed, with an error in a change of 1.18 J/m², against a bar of 0.45 and 1.44 for predicting no change", "least_change_taken_as_resolved": "1.45 J/m²"}, "contact potential": {"bar": "missed, with an error in a change of 0.41 eV, against a bar of 0.30 and 0.82 for predicting no change", "least_change_taken_as_resolved": "0.45 eV"}}}, "warnings": ["Nothing tests how far the two crystals would react in time, or whether this interface could be grown. Other faces, endings or oxygen contents can give very different values."], "substrate": {"formula": "ZrTe3", "space_group": "P2_1/m", "lattice_lengths_A": [5.916, 3.972, 10.22], "face": "(001)", "cells_in_the_ending": 1, "outer_planes_before_relaxing": "Te₂, Zr at 1.7 Å, Te at 2.9 Å", "on_the_relaxed_bare_face": "each element's outermost atom lies at a depth of 0.0 Å for Te and 1.7 Å for Zr", "bare_work_function_eV": 5.04}, "film": {"formula": "Pd5B2", "space_group": "C2/c", "lattice_lengths_A": [12.818, 4.963, 5.477], "face": "(11-1)", "cells_in_the_ending": 1, "outer_planes_before_relaxing": "Pd, Pd₂B at 0.5 Å, PdB at 0.9 Å, Pd₂ at 1.5 Å", "on_the_relaxed_bare_face": "each element's outermost atom lies at a depth of 0.0 Å for Pd and 0.6 Å for B", "note": "The lattice lengths are the unstrained crystal's, and the bare levels the strained film's.", "bare_work_function_eV": 4.84}, "fit": "3 cells of Pd₅B₂(11-1) on 6 of ZrTe₃(001), with [011] along [1-10], in 141.0 Å² and 264 atoms; the film is strained by +1.8% and −3.8% in the plane and +1.5% along its normal", "values": {"work_of_separation_J_per_m2": 1.18, "shortest_distance_across_A": 2.6, "contact_potential_eV": -0.2}, "standard_errors": {}, "definitions": {"work_of_separation_J_per_m2": "The energy to part the interface into two relaxed slabs, with the film still strained.", "shortest_distance_across_A": "The shortest distance between an atom of the substrate and one of the film.", "contact_potential_eV": "The film's work function less the substrate's, on the bare faces that join."}, "search": ["the learned potential PET-MAD, with D3's dispersion, relaxed 32 placings, and has a work of separation of 1.25 J/m² for this one", "ZrTe₃ ends, before relaxing and in one cell of its face, in Te₂, Zr at 1.7 Å, Te at 2.9 Å", "Pd₅B₂ ends, before relaxing and in one cell of its face, in Pd, Pd₂B at 0.5 Å, PdB at 0.9 Å, Pd₂ at 1.5 Å"], "other_endings": [], "bonding": "shortest distance across 2.60 Å (Pd–Te, the film's atom first); contacts within 1.17 times their covalent radii and 0.7 Å of both atoms' shortest: Pd–Te 12.1 per nm² at 2.60–3.03 Å", "structure": {"cell_A": [[3.972, 5.916, 0.0], [-15.887, 11.832, 0.0], [0.0, 0.0, 46.08]], "symbols": "Te Te Zr Te Te Zr Te Te Te Te Zr Te Te Zr Te Te Te Te Zr Te Te Zr Te Te Te Te Zr Te Te Zr Te Te Te Te Zr Te Te Zr Te Te Te Te Zr Te Te Zr Te Te Te Te Zr Te Te Zr Te Te Te Te Zr Te Te Zr Te Te Te Te Zr Te Te Zr Te Te Te Te Zr Te Te Zr Te Te Te Te Zr Te Te Zr Te Te Te Te Zr Te Te Zr Te Te Pd Pd Pd B Pd B Pd Pd B Pd B Pd Pd Pd Pd Pd Pd B Pd B Pd Pd B Pd B Pd Pd Pd Pd Pd Pd B Pd B Pd Pd B Pd B Pd Pd Pd Pd Pd Pd B Pd B Pd Pd B Pd B Pd Pd Pd Pd Pd Pd B Pd B Pd Pd B Pd B Pd Pd Pd Pd Pd Pd B Pd B Pd Pd B Pd B Pd Pd Pd Pd Pd Pd B Pd B Pd Pd B Pd B Pd Pd Pd Pd Pd Pd B Pd B Pd Pd B Pd B Pd Pd Pd Pd Pd Pd B Pd B Pd Pd B Pd B Pd Pd Pd Pd Pd Pd B Pd B Pd Pd B Pd B Pd Pd Pd Pd Pd Pd B Pd B Pd Pd B Pd B Pd Pd Pd Pd Pd Pd B Pd B Pd Pd B Pd B Pd Pd Pd", "substrate_atoms": 96, "positions_from_the_learned_potential_A": [[-10.92, 12.83, 6.76], [-10.92, 15.62, 6.81], [-8.94, 14.21, 8.48], [-12.91, 11.25, 9.63], [-10.92, 14.2, 10.68], [-14.89, 11.25, 11.82], [-12.91, 9.83, 13.49], [-8.94, 12.62, 13.56], [-10.92, 14.2, 16.86], [-10.92, 17.0, 16.93], [-12.91, 9.66, 18.6], [-8.93, 12.63, 19.79], [-10.88, 15.55, 20.81], [-10.86, 12.59, 22.04], [-12.91, 11.14, 23.73], [-8.87, 14.07, 23.88], [-6.95, 6.91, 6.76], [-6.95, 9.7, 6.81], [-4.96, 8.29, 8.48], [-4.96, 11.25, 9.63], [-6.95, 8.28, 10.68], [-6.95, 11.25, 11.82], [-4.96, 9.83, 13.49], [-4.96, 6.7, 13.56], [-6.95, 8.29, 16.86], [-6.95, 11.08, 16.93], [-4.96, 9.66, 18.6], [-4.96, 6.72, 19.72], [-6.97, 9.67, 20.81], [-6.87, 6.72, 21.92], [-4.9, 11.13, 23.43], [-4.94, 8.16, 23.66], [-6.95, 12.83, 6.76], [-10.92, 9.7, 6.81], [-8.94, 8.29, 8.48], [-8.94, 11.25, 9.63], [-10.92, 8.28, 10.68], [-10.92, 11.25, 11.82], [-8.94, 9.83, 13.49], [-8.94, 6.7, 13.56], [-10.92, 8.29, 16.86], [-10.92, 11.08, 16.93], [-8.94, 9.66, 18.6], [-8.94, 6.72, 19.79], [-10.93, 9.66, 20.84], [-7.0, 12.65, 22.0], [-8.89, 11.16, 23.78], [-8.88, 8.17, 23.56], [-2.98, 6.91, 6.76], [-2.98, 9.7, 6.81], [-0.99, 8.29, 8.48], [-4.96, 5.34, 9.63], [-2.98, 8.28, 10.68], [-6.95, 5.33, 11.82], [-4.96, 3.91, 13.49], [-0.99, 6.7, 13.56], [-2.98, 8.29, 16.86], [-2.98, 11.08, 16.93], [-4.96, 3.75, 18.6], [-1.03, 6.71, 19.72], [-2.97, 9.67, 20.79], [-3.02, 6.69, 21.93], [-4.94, 5.25, 23.78], [-1.09, 8.16, 23.6], [-14.89, 12.83, 6.76], [0.99, 3.79, 6.81], [-12.91, 14.21, 8.48], [2.98, 5.34, 9.63], [0.99, 2.37, 10.68], [0.99, 5.33, 11.82], [-12.91, 15.75, 13.49], [-12.91, 12.62, 13.56], [0.99, 2.37, 16.86], [0.99, 5.16, 16.93], [-12.91, 15.58, 18.6], [-12.84, 12.6, 19.78], [0.98, 3.74, 20.76], [-14.87, 12.55, 21.9], [2.9, 5.23, 23.5], [-12.92, 14.11, 23.41], [1.0, 6.91, 6.76], [-2.98, 3.79, 6.81], [-0.99, 2.37, 8.48], [-0.99, 5.34, 9.63], [-2.98, 2.37, 10.68], [-2.98, 5.33, 11.82], [-0.99, 3.91, 13.49], [-0.99, 0.79, 13.56], [-2.98, 2.37, 16.86], [-2.98, 5.16, 16.93], [-0.99, 3.75, 18.6], [-1.0, 0.78, 19.74], [-3.01, 3.75, 20.79], [0.95, 6.74, 21.9], [-1.0, 5.24, 23.53], [-0.95, 2.27, 23.44], [-9.93, 15.53, 39.32], [-8.24, 10.28, 39.08], [-8.46, 13.13, 38.84], [-10.53, 13.54, 38.7], [-10.77, 11.49, 38.92], [-12.89, 11.28, 38.49], [-12.58, 13.36, 38.18], [-12.27, 16.05, 37.92], [-9.67, 10.23, 37.54], [-11.81, 9.6, 37.31], [-7.4, 13.34, 37.06], [-10.27, 14.29, 36.83], [-13.97, 11.21, 36.72], [-8.65, 11.72, 36.48], [-11.39, 11.91, 35.86], [-12.73, 14.47, 35.55], [-9.85, 9.49, 35.31], [-12.66, 10.29, 35.28], [-8.28, 14.03, 34.97], [-10.43, 13.47, 34.86], [-10.48, 15.58, 34.36], [-13.83, 12.3, 34.24], [-7.25, 12.4, 33.75], [-9.4, 11.87, 33.67], [-9.01, 9.69, 33.36], [-11.8, 10.51, 33.36], [-11.6, 13.4, 33.13], [-10.24, 8.06, 32.81], [-9.03, 14.17, 32.2], [-14.29, 10.8, 31.88], [-7.47, 11.72, 31.65], [-10.26, 12.54, 31.64], [-9.87, 10.36, 31.34], [-12.02, 9.83, 31.26], [-12.06, 11.89, 30.79], [-11.38, 14.52, 30.62], [-11.5, 16.66, 30.15], [-7.03, 14.09, 30.07], [-13.17, 13.87, 29.75], [-9.43, 12.71, 29.69], [-9.14, 15.68, 29.39], [-14.43, 12.26, 29.13], [-10.56, 10.45, 28.5], [-11.88, 12.89, 28.22], [-11.62, 15.8, 28.18], [-11.79, 8.81, 27.99], [-7.51, 12.53, 27.71], [-9.65, 12.0, 27.46], [-9.64, 14.08, 27.11], [-13.34, 10.9, 26.49], [-13.23, 13.0, 26.7], [-8.54, 10.32, 26.37], [-11.43, 16.55, 26.35], [-11.07, 8.97, 26.09], [-10.83, 11.86, 25.74], [-12.01, 14.43, 25.8], [-7.28, 7.64, 39.32], [-1.62, 8.31, 39.08], [-5.81, 5.25, 38.84], [-3.92, 11.57, 38.7], [-4.15, 9.52, 38.92], [-6.27, 9.31, 38.49], [-5.96, 11.39, 38.18], [-9.62, 8.16, 37.92], [-3.05, 8.25, 37.54], [-5.19, 7.63, 37.31], [-4.75, 5.45, 37.06], [-7.62, 6.41, 36.83], [-7.35, 9.23, 36.72], [-2.03, 9.74, 36.48], [-4.77, 9.94, 35.86], [-6.11, 12.5, 35.55], [-3.23, 7.52, 35.31], [-6.04, 8.32, 35.28], [-5.63, 6.14, 34.97], [-3.81, 11.5, 34.86], [-7.83, 7.69, 34.36], [-7.22, 10.33, 34.24], [-4.6, 4.52, 33.75], [-2.78, 9.9, 33.67], [-2.39, 7.72, 33.36], [-5.18, 8.54, 33.36], [-4.98, 11.43, 33.13], [-3.62, 6.09, 32.81], [-6.38, 6.28, 32.2], [-7.67, 8.82, 31.88], [-4.82, 3.83, 31.65], [-3.64, 10.57, 31.64], [-3.25, 8.39, 31.34], [-5.4, 7.85, 31.26], [-5.43, 9.92, 30.79], [-8.76, 6.65, 30.58], [-8.86, 8.74, 30.15], [-4.4, 6.22, 30.04], [-6.59, 11.91, 29.74], [-2.76, 10.73, 29.68], [-6.53, 7.78, 29.44], [-7.81, 10.26, 29.17], [-3.94, 8.49, 28.49], [-5.23, 11.01, 28.26], [-9.13, 8.0, 28.09], [-5.21, 6.87, 27.97], [-4.83, 4.66, 27.62], [-2.91, 10.01, 27.53], [-7.02, 6.25, 27.11], [-6.32, 8.84, 26.81], [-6.55, 10.9, 26.69], [-1.75, 8.32, 26.22], [-8.13, 8.06, 26.35], [-4.34, 7.01, 26.06], [-4.02, 9.92, 25.82], [-5.53, 12.49, 25.64], [-0.66, 5.67, 39.32], [-14.86, 12.26, 39.08], [0.81, 3.27, 38.84], [-1.27, 3.69, 38.7], [-1.51, 1.63, 38.92], [0.35, 7.34, 38.49], [-3.31, 3.5, 38.18], [-3.0, 6.19, 37.92], [-0.4, 0.37, 37.54], [1.42, 5.66, 37.31], [1.87, 3.48, 37.06], [-1.0, 4.43, 36.83], [-0.73, 7.26, 36.72], [0.62, 1.86, 36.48], [-2.13, 2.05, 35.86], [-3.46, 4.61, 35.55], [3.39, 5.55, 35.31], [0.58, 6.35, 35.28], [0.99, 4.17, 34.97], [-1.16, 3.61, 34.86], [-1.21, 5.72, 34.36], [-0.6, 8.36, 34.24], [-13.87, 14.38, 33.75], [-0.13, 2.01, 33.67], [-15.63, 11.66, 33.36], [1.44, 6.56, 33.36], [-2.34, 3.54, 33.13], [-12.88, 15.95, 32.81], [0.23, 4.31, 32.2], [-1.05, 6.85, 31.88], [-14.09, 13.69, 31.65], [-0.99, 2.68, 31.64], [-0.6, 0.5, 31.34], [1.22, 5.88, 31.26], [1.18, 7.94, 30.78], [-2.22, 4.69, 30.64], [-2.22, 6.79, 30.14], [2.29, 4.23, 30.09], [-4.0, 4.07, 29.73], [-0.14, 2.86, 29.73], [0.04, 5.68, 29.54], [-1.2, 8.33, 29.14], [2.69, 6.5, 28.58], [-2.54, 3.22, 28.3], [-2.49, 6.04, 28.12], [1.35, 4.99, 27.97], [1.78, 2.82, 27.8], [-0.47, 2.27, 27.62], [-0.35, 4.3, 26.93], [0.27, 6.86, 27.14], [-3.69, 3.04, 26.59], [0.61, 0.92, 26.3], [-1.5, 6.2, 26.38], [2.44, 5.11, 26.11], [-1.77, 2.19, 25.89], [-2.79, 4.77, 25.54]], "relaxed_positions_A": [[-10.92, 12.83, 6.76], [-10.92, 15.62, 6.81], [-8.94, 14.21, 8.48], [-12.91, 11.25, 9.63], [-10.92, 14.2, 10.68], [-14.89, 11.25, 11.82], [-12.91, 9.83, 13.49], [-8.94, 12.62, 13.56], [-10.92, 14.2, 16.86], [-10.92, 17.0, 16.93], [-12.91, 9.66, 18.6], [-8.94, 12.62, 19.79], [-10.88, 15.55, 20.82], [-10.9, 12.61, 22.01], [-12.92, 11.13, 23.74], [-8.89, 14.05, 23.92], [-6.95, 6.91, 6.76], [-6.95, 9.7, 6.81], [-4.96, 8.29, 8.48], [-4.96, 11.25, 9.63], [-6.95, 8.28, 10.68], [-6.95, 11.25, 11.82], [-4.96, 9.83, 13.49], [-4.96, 6.7, 13.56], [-6.95, 8.29, 16.86], [-6.95, 11.08, 16.93], [-4.96, 9.66, 18.6], [-4.96, 6.72, 19.72], [-6.96, 9.66, 20.81], [-6.91, 6.71, 21.87], [-4.89, 11.12, 23.45], [-4.98, 8.17, 23.65], [-6.95, 12.83, 6.76], [-10.92, 9.7, 6.81], [-8.94, 8.29, 8.48], [-8.94, 11.25, 9.63], [-10.92, 8.28, 10.68], [-10.92, 11.25, 11.82], [-8.94, 9.83, 13.49], [-8.94, 6.7, 13.56], [-10.92, 8.29, 16.86], [-10.92, 11.08, 16.93], [-8.94, 9.66, 18.6], [-8.96, 6.71, 19.76], [-10.94, 9.66, 20.84], [-7.0, 12.63, 21.97], [-8.91, 11.15, 23.75], [-8.9, 8.16, 23.51], [-2.98, 6.91, 6.76], [-2.98, 9.7, 6.81], [-0.99, 8.29, 8.48], [-4.96, 5.34, 9.63], [-2.98, 8.28, 10.68], [-6.95, 5.33, 11.82], [-4.96, 3.91, 13.49], [-0.99, 6.7, 13.56], [-2.98, 8.29, 16.86], [-2.98, 11.08, 16.93], [-4.96, 3.75, 18.6], [-1.03, 6.7, 19.72], [-2.97, 9.66, 20.8], [-3.02, 6.68, 21.94], [-4.95, 5.28, 23.8], [-1.08, 8.14, 23.59], [-14.89, 12.83, 6.76], [0.99, 3.79, 6.81], [-12.91, 14.21, 8.48], [2.98, 5.34, 9.63], [0.99, 2.37, 10.68], [0.99, 5.33, 11.82], [-12.91, 15.75, 13.49], [-12.91, 12.62, 13.56], [0.99, 2.37, 16.86], [0.99, 5.16, 16.93], [-12.91, 15.58, 18.6], [-12.87, 12.6, 19.77], [0.99, 3.75, 20.76], [-14.89, 12.56, 21.89], [2.88, 5.23, 23.49], [-12.96, 14.14, 23.41], [1.0, 6.91, 6.76], [-2.98, 3.79, 6.81], [-0.99, 2.37, 8.48], [-0.99, 5.34, 9.63], [-2.98, 2.37, 10.68], [-2.98, 5.33, 11.82], [-0.99, 3.91, 13.49], [-0.99, 0.79, 13.56], [-2.98, 2.37, 16.86], [-2.98, 5.16, 16.93], [-0.99, 3.75, 18.6], [-0.99, 0.79, 19.72], [-3.02, 3.76, 20.79], [0.95, 6.74, 21.85], [-0.98, 5.24, 23.52], [-0.99, 2.3, 23.4], [-9.89, 15.52, 39.34], [-8.21, 10.27, 39.11], [-8.42, 13.12, 38.86], [-10.5, 13.53, 38.72], [-10.74, 11.48, 38.94], [-12.86, 11.27, 38.51], [-12.55, 13.35, 38.2], [-12.23, 16.04, 37.95], [-9.63, 10.21, 37.57], [-11.78, 9.59, 37.33], [-7.37, 13.33, 37.08], [-10.24, 14.28, 36.85], [-13.94, 11.19, 36.74], [-8.61, 11.7, 36.5], [-11.36, 11.9, 35.89], [-12.7, 14.46, 35.58], [-9.82, 9.48, 35.33], [-12.62, 10.28, 35.31], [-8.25, 14.02, 35.0], [-10.39, 13.46, 34.88], [-10.45, 15.57, 34.39], [-13.8, 12.29, 34.26], [-7.21, 12.39, 33.77], [-9.36, 11.86, 33.69], [-8.97, 9.68, 33.39], [-11.77, 10.5, 33.38], [-11.57, 13.39, 33.15], [-10.2, 8.05, 32.83], [-9.0, 14.16, 32.22], [-14.25, 10.78, 31.9], [-7.43, 11.71, 31.68], [-10.23, 12.53, 31.67], [-9.84, 10.35, 31.36], [-11.99, 9.81, 31.28], [-12.03, 11.88, 30.79], [-11.37, 14.51, 30.64], [-11.45, 16.64, 30.17], [-7.01, 14.08, 30.09], [-13.16, 13.86, 29.74], [-9.41, 12.71, 29.71], [-9.14, 15.65, 29.43], [-14.42, 12.26, 29.14], [-10.58, 10.46, 28.53], [-11.88, 12.91, 28.2], [-11.62, 15.78, 28.2], [-11.76, 8.8, 28.01], [-7.51, 12.53, 27.75], [-9.69, 12.03, 27.53], [-9.61, 14.1, 27.14], [-13.28, 10.92, 26.51], [-13.19, 13.02, 26.62], [-8.55, 10.31, 26.39], [-11.39, 16.57, 26.39], [-11.06, 9.0, 26.11], [-10.77, 11.88, 25.73], [-11.94, 14.46, 25.78], [-7.24, 7.63, 39.34], [-1.59, 8.3, 39.11], [-5.78, 5.23, 38.86], [-3.88, 11.56, 38.72], [-4.12, 9.51, 38.94], [-6.24, 9.3, 38.51], [-5.93, 11.38, 38.2], [-9.58, 8.15, 37.95], [-3.01, 8.24, 37.57], [-5.16, 7.62, 37.33], [-4.72, 5.44, 37.08], [-7.59, 6.39, 36.85], [-7.32, 9.22, 36.74], [-1.99, 9.73, 36.5], [-4.74, 9.93, 35.89], [-6.08, 12.49, 35.58], [-3.2, 7.51, 35.33], [-6.0, 8.31, 35.31], [-5.6, 6.13, 35.0], [-3.77, 11.49, 34.88], [-7.8, 7.68, 34.39], [-7.18, 10.32, 34.26], [-4.57, 4.5, 33.77], [-2.74, 9.88, 33.69], [-2.35, 7.7, 33.39], [-5.15, 8.52, 33.38], [-4.95, 11.42, 33.15], [-3.58, 6.07, 32.83], [-6.35, 6.27, 32.22], [-7.63, 8.81, 31.9], [-4.78, 3.82, 31.68], [-3.61, 10.55, 31.67], [-3.22, 8.38, 31.36], [-5.37, 7.84, 31.28], [-5.4, 9.9, 30.79], [-8.75, 6.63, 30.61], [-8.84, 8.71, 30.17], [-4.36, 6.21, 30.05], [-6.57, 11.88, 29.75], [-2.74, 10.74, 29.69], [-6.52, 7.75, 29.48], [-7.8, 10.24, 29.19], [-3.96, 8.49, 28.51], [-5.24, 11.02, 28.27], [-9.13, 8.0, 28.11], [-5.18, 6.85, 27.98], [-4.81, 4.67, 27.63], [-2.88, 9.99, 27.56], [-7.02, 6.24, 27.15], [-6.33, 8.85, 26.87], [-6.55, 10.92, 26.69], [-1.77, 8.32, 26.28], [-8.14, 8.1, 26.37], [-4.39, 7.01, 26.03], [-4.05, 9.9, 25.86], [-5.5, 12.5, 25.64], [-0.62, 5.66, 39.34], [-14.83, 12.24, 39.11], [0.84, 3.26, 38.86], [-1.23, 3.67, 38.72], [-1.47, 1.62, 38.94], [0.38, 7.32, 38.51], [-3.28, 3.49, 38.2], [-2.96, 6.18, 37.95], [-0.37, 0.35, 37.57], [1.46, 5.65, 37.33], [1.9, 3.47, 37.08], [-0.97, 4.42, 36.85], [-0.7, 7.25, 36.74], [0.65, 1.84, 36.5], [-2.09, 2.04, 35.89], [-3.43, 4.6, 35.58], [3.42, 5.54, 35.33], [0.62, 6.33, 35.31], [1.02, 4.16, 35.0], [-1.12, 3.6, 34.88], [-1.18, 5.71, 34.39], [-0.56, 8.35, 34.26], [-13.83, 14.36, 33.77], [-0.1, 2.0, 33.69], [-15.59, 11.65, 33.39], [1.47, 6.55, 33.38], [-2.3, 3.53, 33.15], [-12.85, 15.93, 32.83], [0.27, 4.3, 32.22], [-1.01, 6.84, 31.9], [-14.05, 13.68, 31.68], [-0.96, 2.67, 31.67], [-0.57, 0.49, 31.36], [1.25, 5.87, 31.28], [1.21, 7.93, 30.82], [-2.17, 4.68, 30.64], [-2.18, 6.76, 30.16], [2.3, 4.22, 30.1], [-3.96, 4.06, 29.75], [-0.11, 2.88, 29.74], [0.08, 5.75, 29.55], [-1.2, 8.32, 29.17], [2.69, 6.52, 28.62], [-2.58, 3.17, 28.33], [-2.48, 6.05, 28.12], [1.41, 4.96, 28.02], [1.79, 2.8, 27.78], [-0.42, 2.25, 27.64], [-0.39, 4.33, 27.14], [0.34, 6.87, 27.07], [-3.67, 3.05, 26.57], [0.63, 0.9, 26.28], [-1.45, 6.19, 26.39], [2.45, 5.09, 26.15], [-1.68, 2.26, 25.9], [-2.77, 4.77, 25.54]], "largest_force_eV_per_A": 0.03}, "run_times": ["structure search with the learned potential PET-MAD and D3 (264 atoms): 631 s on 16 vCPUs (AMD EPYC).", "r²SCAN+rVV10 relaxation of a slab in our DFT code, 3 runs (96 to 264 atoms): 135 to 1,267 s each on 16 vCPUs (AMD EPYC).", "r²SCAN+rVV10 single point of a slab in our DFT code (264 atoms): 565 s on 60 vCPUs (AMD EPYC).", "r²SCAN+rVV10 single point of a slab in our DFT code, 2 runs (96 to 168 atoms): 229 to 361 s each on 16 vCPUs (AMD EPYC)."]}